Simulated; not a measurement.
{"material": "amorphous As₅Se₇₀Te₂₅", "nominal_atomic_percent": {"As": 5.0, "Se": 70.0, "Te": 25.0}, "how_its_cells_were_made": "A learned potential (a NEP) cooled 6 melts of about 100 atoms (starting temperature 1200 K) at 0.7 K/ps, under 0.3 GPa, and another, PET-MAD, annealed them. VASP, in r²SCAN+rVV10 without spin, then relaxed each glass's atoms and volume at 0 K. The melts were cooled under a load, which was chosen to bring six trial glasses near their measured densities. So fast a quench leaves more disorder than a real glass has, and the composition may really crystallise or unmix.", "cell": "Number 6 of 6. One cell's values scatter about the glass's.", "atoms_in_the_cell": {"As": 6, "Se": 71, "Te": 25}, "structure": {"method": "A learned potential's quench, last relaxed in r²SCAN+rVV10 by our DFT code.", "cubic_cell_side_angstrom": 14.848, "positions_angstrom": {"As": [[4.32, 14.72, 1.45], [0.94, 0.74, 5.03], [7.51, 13.79, 14.36], [5.89, 3.68, 7.4], [0.74, 7.77, 6.46], [1.17, 12.13, 5.88]], "Se": [[5.99, 8.01, 2.47], [2.9, 7.19, 4.0], [2.99, 14.24, 9.18], [10.08, 1.62, 1.57], [6.27, 9.04, 13.88], [0.18, 9.92, 3.39], [12.4, 1.25, 9.9], [13.84, 5.48, 3.37], [4.96, 11.52, 6.75], [14.41, 12.87, 1.01], [8.11, 10.76, 2.08], [12.04, 3.34, 13.24], [5.83, 13.48, 2.83], [12.01, 8.15, 13.41], [3.46, 8.35, 9.94], [3.25, 12.87, 0.31], [10.46, 3.53, 7.72], [6.27, 0.01, 10.72], [9.76, 12.76, 5.68], [0.18, 12.88, 8.06], [14.64, 3.38, 2.67], [8.1, 5.93, 5.11], [3.39, 10.33, 13.38], [10.93, 12.72, 0.31], [5.99, 11.61, 1.35], [9.67, 12.51, 2.29], [14.77, 1.11, 7.23], [3.97, 14.52, 11.28], [8.58, 8.54, 14.23], [1.65, 12.27, 1.93], [14.15, 4.49, 13.12], [2.56, 2.49, 5.22], [7.64, 4.84, 8.6], [8.94, 6.6, 12.92], [13.46, 10.58, 10.19], [13.86, 6.82, 1.43], [8.72, 0.46, 12.89], [6.22, 6.35, 9.74], [5.89, 4.43, 2.02], [5.92, 5.58, 11.96], [6.83, 1.54, 6.8], [12.63, 4.29, 7.12], [2.64, 13.97, 5.54], [4.12, 9.12, 3.35], [0.72, 10.86, 9.19], [6.93, 12.14, 12.62], [13.2, 12.83, 4.65], [4.5, 6.08, 5.4], [5.49, 0.21, 14.19], [5.67, 2.46, 3.25], [10.18, 6.82, 8.43], [5.34, 7.32, 0.34], [13.85, 9.56, 13.85], [8.1, 12.13, 7.2], [11.12, 8.24, 10.03], [12.5, 6.87, 11.5], [2.16, 5.37, 8.02], [2.86, 10.5, 6.5], [8.67, 6.14, 2.9], [5.05, 11.89, 9.09], [11.92, 14.2, 11.17], [5.2, 7.65, 6.95], [12.28, 1.87, 4.96], [13.85, 8.6, 4.96], [10.73, 7.44, 2.86], [6.67, 3.71, 14.73], [13.99, 7.69, 8.27], [1.39, 1.25, 14.5], [6.43, 2.33, 10.98], [4.78, 2.92, 9.41], [0.74, 5.35, 6.14]], "Te": [[2.14, 6.35, 13.54], [11.85, 14.74, 3.4], [13.55, 11.73, 12.45], [2.04, 1.75, 8.52], [1.98, 8.9, 12.06], [11.11, 3.26, 10.84], [7.41, 8.47, 5.55], [2.33, 3.28, 2.79], [0.42, 0.68, 12.25], [5.58, 9.68, 10.22], [10.85, 0.46, 14.39], [0.38, 3.26, 11.11], [9.11, 11.29, 11.67], [12.19, 12.61, 7.0], [11.54, 6.63, 6.21], [10.31, 1.22, 6.5], [8.66, 9.71, 7.81], [9.05, 4.55, 14.48], [3.42, 4.72, 11.79], [9.98, 13.09, 9.77], [8.02, 2.0, 4.58], [1.08, 8.24, 1.63], [10.29, 9.09, 4.76], [14.27, 0.58, 1.21], [0.63, 6.37, 9.9]]}}, "density": {"method": "The volume that VASP's r²SCAN+rVV10 gave after the learned potential's quench.", "known_error": "It was about 4% under the measured density in 32 chalcogenide glasses and films.", "g_per_cm3": 4.69}, "thermal_conductivity": {"method": "Calculated by the harmonic theory of Allen and Feldman, in r²SCAN+rVV10 without spin, by our plane-wave PAW DFT code. That relaxed the cell's atoms again at its volume, to 0.003 eV/Å, and found its force constants by perturbation theory, at 300 eV and Γ. They were interpolated to 4×4×4 wavevectors, with the long-ranged forces of the Born charges. A mode's diffusivity sums its couplings to the others by the heat flux, and we gave that sum's delta function a Gaussian's standard deviation of 0.31 meV, which is four spacings of the lower half of the modes. The modes have Bose–Einstein statistics, and the structure is frozen at every temperature. Anharmonicity, the long free paths of sound waves, any electrons' heat and a film's interfaces are left out.", "known_error": "It usually reads low, and it failed its check on changes. For about 35 chalcogenide glasses and films at room temperature, it gave a median of about 0.75 of the measured value, and 0.6 to 1.15 for eight in ten. Most bulk selenides read about 0.7, as did Ge₂Sb₂Te₅, the best-measured film, while one laboratory's films and two Te-rich glasses mostly read high. It followed the changes among bulk Ge–Ga–Se glasses, but among like tellurides it did worse than assuming none. Other temperatures are unchecked, and many such glasses soften or crystallise below 600 K.", "at_300_k_w_per_m_k": 0.129, "along_x_y_and_z_at_300_k_w_per_m_k": [0.136, 0.126, 0.124], "by_temperature_w_per_m_k": {"100 K": 0.122, "150 K": 0.126, "200 K": 0.128, "250 K": 0.128, "300 K": 0.129, "400 K": 0.129, "500 K": 0.13, "600 K": 0.13}, "notes_on_the_results": {"cautions": ["It had an imaginary mode of 6.9 cm⁻¹ at Γ, and was pushed along that and relaxed again."]}}, "dielectric_response": {"method": "Perturbation theory in r²SCAN+rVV10 by our DFT code, on one shifted k-point, with the ions' part from the harmonic modes at Γ. One soft mode can dominate that part in a cell.", "known_error": "These weren't checked against measurements, and defect levels in a quenched cell's gap can inflate them. In 99 chalcogenide cells the electronic constant was a median 6% above that of a method in VASP, and the static one 9%. In this cell, the program warned that the k-points may be too few for this response.", "electronic_dielectric_constant": 10.2, "static_dielectric_constant": 14.9, "mean_born_charges_e": {"As": 1.57, "Se": -0.44, "Te": 0.87}}, "run_times": ["r²SCAN+rVV10 relaxation, perturbation theory with a field and Allen–Feldman sums in our DFT code (102 atoms): 6,057 s on 16 vCPUs (AMD EPYC)."]}